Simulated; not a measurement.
{"formula": "TaV2Sn", "space_group": "P4/mmm", "property": "plasma frequency and Fermi velocity", "method": {"name": "r²SCAN", "program": "The DFT code and BoltzTraP2 26.3.1", "known_error": "In our tests on 28 metals, its plasma frequencies missed the measured ones by 13% in the median and were mostly too high, most of all in the magnets Fe and FeSn, at 1.7 and 2.6 times the measured."}, "notes": ["BoltzTraP2 interpolated the bands from 160 irreducible k-points. The sums over the Fermi surface are at 300 K, without spin–orbit coupling. The plasma frequency is Drude's, unscreened. All electrons are taken to have one mean free path λ, which isn't calculated. Correlations that make electrons heavier are left out.", "These are the figures of the magnetic order that is given, and can change much with that order.", "The remaining notes are on the crystal's structure and ground state.", "r²SCAN can give a metal moments that are too large, or that the real one lacks, and can choose the wrong order.", "r²SCAN's large moments on V made several metals' volumes over 5% too large in our tests."], "structure": {"cell": {"a": 3.351, "c": 5.998}, "sites": [["Ta", "1a", 0, 0, 0], ["V", "2h", 0.5, 0.5, 0.233], ["Sn", "1b", 0, 0, 0.5]], "relaxed_in": "r²SCAN", "starting_structure": "a calculated one from the Alexandria database"}, "values": {"plasma_frequency_eV": 2.64, "rms_fermi_velocity_1e5_m_per_s": 3.01, "resistivity_times_mean_free_path_1e-16_ohm_m2": 22.6, "lowest_plasma_frequency_eV": 2.48, "highest_plasma_frequency_eV": 2.72, "resistivity_times_mean_free_path_along_best_axis_1e-16_ohm_m2": 22.1, "resistivity_times_mean_free_path_along_worst_axis_1e-16_ohm_m2": 23.7}, "ground_state": {"method": "r²SCAN", "program": "dft", "energy_above_hull_meV_per_atom": 42, "magnetic_order": "antiferromagnetic"}, "notes_on_the_results": {"notes": ["The plasma frequency is 2.72 eV in the ab plane and 2.48 along c, with a root mean square of 2.64. On their own k-mesh, these sums have 0.50 states per eV and atom at the Fermi level.", "The resistivity times λ is 22.1 × 10⁻¹⁶ Ω m² in the ab plane and 23.7 along c, with a harmonic mean of 22.6."]}, "run_times": {"this_property": ["r²SCAN single point with band energies, 3 runs (8 atoms, 640 k-points, spin-polarised): from 8 s (bands at 70 k-points) to 23 s (bands at 320 k-points) on 16 vCPUs (AMD EPYC), summing to 47 s.", "BoltzTraP2, band interpolation and Boltzmann transport, 2 runs (8 atoms, 12 bands): 5 s (70 irreducible k-points) and 5 s (160 irreducible k-points) on 4 vCPUs (AMD EPYC).", "Together these used 13 vCPU-minutes."]}}